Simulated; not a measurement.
{"molecule": "MoOF3", "what": "How trifluorooxomolybdenum ionises, takes up an electron and breaks into ions, in the gas", "formula": "F3MoO", "about": "Each species is calculated as one molecule in vacuum, in its lowest form found. Molecules are chosen to fill series, and some have never been made.", "series": ["The ions of MOF3, in the gas", "The ions of Mo(O)X3, in the gas", "The ions of MoOFₙ, in the gas", "Ions by the loss of O from MOF3, in the gas", "Ions by the loss of O from Mo(O)X3, in the gas", "Ions by the loss of O from MoOFₙ, in the gas", "Ions by the loss of F from MOF3, in the gas", "Ions by the loss of X from Mo(O)X3, in the gas", "Ions by the loss of F from MoOFₙ, in the gas"], "method": {"program": "PySCF 2.15.1, with density fitting. Our own code converges most of its orbitals, by direct minimisation, moves the atoms, and does some of its sums in a faster order.", "structures": "Relaxed in ωB97X-D3(BJ) and def2-TZVP (def2-SVP on C and H past 12 atoms), with core potentials beyond Kr, and with diffuse s and p functions for an anion. Differences of its forces gave the harmonic vibrations. Hirshfeld's charges and spins rest on spherical, spin-restricted Hartree–Fock atoms in their ground configurations, with fractional fillings.", "search": "A neutral's shapes, conformers and spins were searched with the learned potential OrbMol-v2, and then with DFT. Each ion was relaxed in its likely spins, first in def2-SVP, from the neutral's structure, from forms that the potential proposed and, with up to 8 atoms, from stretched and bent ones. It's the lowest form that any start reached, even if its bonds changed. Other isomers weren't searched for, and may lie lower.", "energies": "Differences of single points on those structures, with all electrons and scalar relativity (X2C), in x2c-TZVPPall with diffuse s, p and d functions (on H, x2c-TZVPall with a diffuse s). Each electronic state is the lowest found in ωB97X-D3(BJ), and the other methods start from it. Open shells are unrestricted, and so is a singlet where that was found to lower it. The main method is ωB97M-V, whose VV10 term is added after convergence, and B2GP-PLYP is a double hybrid. Each species has the spin that is lowest in ωB97M-V, unless all three other functionals put another lower. PBE0, and r²SCAN more so, tend to spread a hole or an extra electron too widely, which makes such ions too stable. An anion counts only if it holds its electron, in ωB97M-V and at its own structure, since the energy of one that doesn't depends on the basis.", "CCSD(T)": "On BHandHLYP's determinant of the same state, in x2c-QZVPPall with diffuse s to f functions (on H, x2c-TZVPPall with diffuse s and p). The empty orbitals are cut to the natural ones with fillings over about 10⁻⁴, and MP2 adds the rest. The valence is correlated, with the outer core of groups 1 to 12 and the filled d shell of groups 13 and 14. It isn't extrapolated to a complete basis.", "shared_terms": "Every method's value includes the same spin–orbit shift, from two-component X2C with Boettger's screening, in a split-valence basis, with 30% exact and 70% non-collinear Slater exchange, whose spin part is scaled where a transition metal's spin would otherwise change. In tests that scaling itself lowered a state by up to 0.14 eV (2% of an ionisation energy), and which states had it isn't recorded. The shift can also miss much of a degenerate level's lowering, which matters most in small radicals of heavy metals. Adiabatic values and thresholds are for 0 K, with the same unscaled zero-point energies. Vertical ones have none. An affinity is positive where the anion lies below the neutral.", "neutrals_whose_search_was_refined_in_PBE0-D3(BJ)_in_dft": ["MoOF3", "MoF3", "MoOF2"]}, "checks_against_measurements": ["On 24 measured vertical ionisation energies of transition metals' compounds (d⁰ and d¹⁰ halides and oxides, metallocenes and two carbonyls), ωB97M-V is off by a mean of 0.22 eV (2.3%), which passes the limit of 5% that was set beforehand, as do its trends. It had no case like this one, so this counts as unchecked.", "On 23 measured adiabatic ionisation energies of transition metals' compounds (small oxides, carbonyls, Cp compounds and three monofluorides), ωB97M-V is off by a mean of 0.22 eV (2.9%), which passes the limit of 5% that was set beforehand, as do its trends. It had no case like this one, so this counts as unchecked.", "On 36 measured adiabatic electron affinities of transition metals' compounds (mostly oxides and carbonyls, with only two halides), ωB97M-V is off by a mean of 0.20 eV (9.8%), which passes the limit of 12% that was set beforehand, as do its trends. It had no case like this one, so this counts as unchecked.", "On 14 measured vertical detachment energies (two thirds of them of metal halides' closed-shell anions), ωB97M-V is off by a mean of 0.13 eV (2.7%), but that is too few to judge. It gave no value for 1 more. Its mean signed error is -2.0%, and its largest is 0.22 eV. Its differences between related molecules are 17% off, and 5 of the 5 that are clearly not zero have the right sign. The other methods' mean errors are PBE0-D3(BJ) 11.1% on 14, r²SCAN-D4 15.0% on 14, B2GP-PLYP-D3(BJ) 5.4% on 14, CCSD(T) 1.2% on 14.", "On 16 measured thresholds of dissociative ionisation (of halomethanes, three hydrides and three carbonyls), ωB97M-V is off by a mean of 0.25 eV (2.1%), which passes the limit of 3% that was set beforehand, as do its trends. It had no case like this one, so this counts as unchecked.", "Vertical affinities and the other thresholds have no check of their own."], "check_of_the_search": "120 of these molecules, of up to 25 atoms, were drawn at random and calculated again from other starts, with twice the search. Of 63 main-group ones, 59 kept their ionisation energies and adiabatic affinity within 0.05 eV (about 0.5% of an ionisation energy), and in 1 a value changed by over 0.2 eV or only one search found the ion. Of 57 with a transition metal, 54 kept their ionisation energies and adiabatic affinity within 0.05 eV (about 0.5% of an ionisation energy), and in none a value changed by over 0.2 eV or only one search found the ion.", "check_in_a_second_code": "Psi4 1.11 repeated ωB97M-V's single points for 56 small molecules drawn at random, from its own first guess and with no search for the electronic state. Of 99 adiabatic ionisation energies and affinities, 88 agree within 0.02 eV (about 0.2% of an ionisation energy, or 1% of an affinity), and 9 differ by over 0.1 eV. In 8 of those Psi4's total energies are the higher, as they would be if it stopped in a higher state. The median difference is 0.3 meV. ", "doubts": ["Some of these results are doubtful; see the notes after them."], "ionisation": {"vertical_ionisation_energy": {"eV": {"ωB97M-V": 9.92, "PBE0-D3(BJ)": 9.82, "r²SCAN-D4": 9.38, "B2GP-PLYP-D3(BJ)": 9.46, "CCSD(T)": 9.65}, "agreement": "They agree on its sign, and span 0.54 eV (5% of ωB97M-V's).", "of_which_eV": {"spin–orbit": 0.0}}, "adiabatic_ionisation_energy": {"eV": {"ωB97M-V": 9.24, "PBE0-D3(BJ)": 9.12, "r²SCAN-D4": 8.84, "B2GP-PLYP-D3(BJ)": 8.94, "CCSD(T)": 9.08}, "agreement": "They agree on its sign, and span 0.40 eV (4% of ωB97M-V's).", "of_which_eV": {"zero-point": 0.06, "spin–orbit": 0.0}}, "the_ion's_relaxation_from_the_neutral's_structure_in_ωB97M-V_eV": -0.74, "the_orbital_that_is_emptied_in_ωB97M-V": {"percent_on": {"Mo 4d": 66, "F 2p": 24, "O 2p": 4, "beyond the free atoms' filled and partly filled shells": 6}, "rms_radius_Å": 1.3, "without_that_electron_it_is_a": "singlet"}}, "attachment": {"vertical_electron_affinity": {"eV": {"ωB97M-V": 1.5, "PBE0-D3(BJ)": 1.43, "r²SCAN-D4": 1.15, "B2GP-PLYP-D3(BJ)": 1.26, "CCSD(T)": 1.37}, "agreement": "They agree on its sign, and span 0.35 eV (23% of ωB97M-V's).", "of_which_eV": {"spin–orbit": 0.0}}, "adiabatic_electron_affinity": {"eV": {"ωB97M-V": 2.38, "PBE0-D3(BJ)": 2.26, "r²SCAN-D4": 2.12, "B2GP-PLYP-D3(BJ)": 2.2, "CCSD(T)": 2.33}, "agreement": "They agree on its sign, and span 0.26 eV (11% of ωB97M-V's).", "of_which_eV": {"zero-point": 0.03, "spin–orbit": 0.0}}, "anion's_vertical_detachment_energy": {"eV": {"ωB97M-V": 3.18, "PBE0-D3(BJ)": 3.09, "r²SCAN-D4": 2.8, "B2GP-PLYP-D3(BJ)": 2.89, "CCSD(T)": 3.04}, "agreement": "They agree on its sign, and span 0.38 eV (12% of ωB97M-V's).", "of_which_eV": {"spin–orbit": -0.02}}, "the_ion's_relaxation_from_the_neutral's_structure_in_ωB97M-V_eV": -0.85, "the_extra_electron's_orbital_in_the_relaxed_anion_in_ωB97M-V": {"percent_on": {"Mo 4d": 64, "F 2p": 13, "O 2p": 10, "Mo 5s": 8, "beyond the free atoms' filled and partly filled shells": 5}, "rms_radius_Å": 1.4, "without_that_electron_it_is_a": "doublet"}}, "breaking": {"a_threshold_is": "The least energy that an electron has to bring, for two parts at rest in their lowest forms. An ion can appear later than that, since no barrier or rate of breaking is calculated, and attachment happens only at the molecule's resonances, which aren't calculated either. A negative threshold means that the step gives out energy. To break a bond into neutrals or an ion pair, an electron usually has to excite the molecule first, which can take several eV more than the energy given. Only the breaks that are listed were calculated, and another, such as one within a ligand or the loss of H2 or HX, may need less.", "breaks": [{"parts": [{"species": "MoF3", "name": "molybdenum trifluoride", "spins": {"MoF3": "quartet", "MoF3⁺": "triplet", "MoF3⁻": "quintet"}, "in_ωB97M-V_eV": {"adiabatic ionisation energy": 9.54, "adiabatic electron affinity": 1.19}}, {"species": "O", "name": "oxygen atom", "spins": {"O": "triplet", "O⁺": "quartet", "O⁻": "doublet"}, "in_ωB97M-V_eV": {"adiabatic ionisation energy": 13.79, "adiabatic electron affinity": 1.47}}], "thresholds": [{"bond dissociation energy at 0 K": "MoOF3 → MoF3 + O", "eV": {"ωB97M-V": 5.8, "PBE0-D3(BJ)": 5.79, "r²SCAN-D4": 6.26, "B2GP-PLYP-D3(BJ)": 6.19, "CCSD(T)": 6.06}, "agreement": "They agree on its sign, and span 0.47 eV (8% of ωB97M-V's).", "of_which_eV": {"zero-point": -0.09, "spin–orbit": 0.0}}, {"dissociative ionisation": "e⁻ + MoOF3 → MoF3⁺ + O + 2 e⁻", "eV": {"ωB97M-V": 15.34, "PBE0-D3(BJ)": 15.32, "r²SCAN-D4": 15.57, "B2GP-PLYP-D3(BJ)": 15.68, "CCSD(T)": 15.61}, "agreement": "They agree on its sign, and span 0.36 eV (2% of ωB97M-V's).", "of_which_eV": {"zero-point": -0.08, "spin–orbit": 0.0}, "dissociation_energy_of_MoOF3⁺_into_these_in_ωB97M-V_eV": 6.1}, {"dissociative ionisation": "e⁻ + MoOF3 → MoF3 + O⁺ + 2 e⁻", "eV": {"ωB97M-V": 19.59, "PBE0-D3(BJ)": 19.62, "r²SCAN-D4": 19.95, "B2GP-PLYP-D3(BJ)": 19.84, "CCSD(T)": 19.56}, "agreement": "They agree on its sign, and span 0.39 eV (2% of ωB97M-V's).", "of_which_eV": {"zero-point": -0.09, "spin–orbit": 0.0}, "dissociation_energy_of_MoOF3⁺_into_these_in_ωB97M-V_eV": 10.35}, {"dissociative attachment": "e⁻ + MoOF3 → MoF3⁻ + O", "eV": {"ωB97M-V": 4.61, "PBE0-D3(BJ)": 4.59, "r²SCAN-D4": 5.09, "B2GP-PLYP-D3(BJ)": 4.97, "CCSD(T)": 4.78}, "agreement": "They agree on its sign, and span 0.50 eV (11% of ωB97M-V's).", "of_which_eV": {"zero-point": -0.13, "spin–orbit": 0.01}, "dissociation_energy_of_MoOF3⁻_into_these_in_ωB97M-V_eV": 6.99}, {"dissociative attachment": "e⁻ + MoOF3 → MoF3 + O⁻", "eV": {"ωB97M-V": 4.33, "PBE0-D3(BJ)": 4.42, "r²SCAN-D4": 4.77, "B2GP-PLYP-D3(BJ)": 4.81, "CCSD(T)": 4.67}, "agreement": "They agree on its sign, and span 0.48 eV (11% of ωB97M-V's).", "of_which_eV": {"zero-point": -0.09, "spin–orbit": 0.0}, "dissociation_energy_of_MoOF3⁻_into_these_in_ωB97M-V_eV": 6.71}, {"ion pair": "e⁻ + MoOF3 → MoF3⁺ + O⁻ + e⁻", "eV": {"ωB97M-V": 13.87, "PBE0-D3(BJ)": 13.95, "r²SCAN-D4": 14.08, "B2GP-PLYP-D3(BJ)": 14.31, "CCSD(T)": 14.22}, "agreement": "They agree on its sign, and span 0.44 eV (3% of ωB97M-V's).", "of_which_eV": {"zero-point": -0.08, "spin–orbit": -0.01}}]}, {"parts": [{"species": "MoOF2", "name": "difluorooxomolybdenum", "spins": {"MoOF2": "triplet", "MoOF2⁺": "doublet", "MoOF2⁻": "doublet"}, "in_ωB97M-V_eV": {"adiabatic ionisation energy": 9.61, "adiabatic electron affinity": 1.73}}, {"species": "F", "name": "fluorine atom", "spins": {"F": "doublet", "F⁺": "triplet", "F⁻": "singlet"}, "in_ωB97M-V_eV": {"adiabatic ionisation energy": 17.43, "adiabatic electron affinity": 3.34}}], "thresholds": [{"bond dissociation energy at 0 K": "MoOF3 → MoOF2 + F", "eV": {"ωB97M-V": 4.61, "PBE0-D3(BJ)": 4.56, "r²SCAN-D4": 4.85, "B2GP-PLYP-D3(BJ)": 4.68, "CCSD(T)": 4.6}, "agreement": "They agree on its sign, and span 0.29 eV (6% of ωB97M-V's).", "of_which_eV": {"zero-point": -0.07, "spin–orbit": 0.0}}, {"dissociative ionisation": "e⁻ + MoOF3 → MoOF2⁺ + F + 2 e⁻", "eV": {"ωB97M-V": 14.22, "PBE0-D3(BJ)": 14.13, "r²SCAN-D4": 14.18, "B2GP-PLYP-D3(BJ)": 14.09, "CCSD(T)": 14.15}, "agreement": "They agree on its sign, and span 0.13 eV (1% of ωB97M-V's).", "of_which_eV": {"zero-point": -0.04, "spin–orbit": 0.0}, "dissociation_energy_of_MoOF3⁺_into_these_in_ωB97M-V_eV": 4.98}, {"dissociative ionisation": "e⁻ + MoOF3 → MoOF2 + F⁺ + 2 e⁻", "eV": {"ωB97M-V": 22.04, "PBE0-D3(BJ)": 21.99, "r²SCAN-D4": 22.38, "B2GP-PLYP-D3(BJ)": 22.04, "CCSD(T)": 21.93}, "agreement": "They agree on its sign, and span 0.45 eV (2% of ωB97M-V's).", "of_which_eV": {"zero-point": -0.07, "spin–orbit": 0.0}, "dissociation_energy_of_MoOF3⁺_into_these_in_ωB97M-V_eV": 12.8}, {"dissociative attachment": "e⁻ + MoOF3 → MoOF2⁻ + F", "eV": {"ωB97M-V": 2.88, "PBE0-D3(BJ)": 3.02, "r²SCAN-D4": 3.33, "B2GP-PLYP-D3(BJ)": 3.01, "CCSD(T)": 2.87}, "agreement": "They agree on its sign, and span 0.46 eV (16% of ωB97M-V's).", "of_which_eV": {"zero-point": -0.08, "spin–orbit": 0.0}, "dissociation_energy_of_MoOF3⁻_into_these_in_ωB97M-V_eV": 5.26}, {"dissociative attachment": "e⁻ + MoOF3 → MoOF2 + F⁻", "eV": {"ωB97M-V": 1.27, "PBE0-D3(BJ)": 1.34, "r²SCAN-D4": 1.56, "B2GP-PLYP-D3(BJ)": 1.32, "CCSD(T)": 1.26}, "agreement": "They agree on its sign, and span 0.30 eV (24% of ωB97M-V's).", "of_which_eV": {"zero-point": -0.07, "spin–orbit": 0.0}, "dissociation_energy_of_MoOF3⁻_into_these_in_ωB97M-V_eV": 3.65}, {"ion pair": "e⁻ + MoOF3 → MoOF2⁺ + F⁻ + e⁻", "eV": {"ωB97M-V": 10.88, "PBE0-D3(BJ)": 10.91, "r²SCAN-D4": 10.89, "B2GP-PLYP-D3(BJ)": 10.73, "CCSD(T)": 10.8}, "agreement": "They agree on its sign, and span 0.18 eV (2% of ωB97M-V's).", "of_which_eV": {"zero-point": -0.04, "spin–orbit": 0.0}}]}], "notes": ["In ωB97M-V the lowest dissociative ionisation here is e⁻ + MoOF3 → MoOF2⁺ + F + 2 e⁻, at 14.22 eV. It's the lowest in the other methods too.", "In ωB97M-V the lowest dissociative attachment here is e⁻ + MoOF3 → MoOF2 + F⁻, at 1.27 eV. It's the lowest in the other methods too."]}, "structures": [{"species": "MoOF3", "spin": "doublet", "⟨S²⟩_in_ωB97M-V": 0.75, "in_ωB97X-D3(BJ)": {"parts": [{"part": "Mo", "count": 1, "Hirshfeld_charge_e": 1.05, "Hirshfeld_spin": 0.81}, {"part": "O", "count": 1, "distances_Å": {"Mo–O": 1.644}, "Hirshfeld_charge_e": -0.3, "Hirshfeld_spin": -0.01}, {"part": "F", "count": 1, "distances_Å": {"Mo–F": 1.852}, "Hirshfeld_charge_e": -0.24, "Hirshfeld_spin": 0.03}, {"part": "F", "count": 2, "distances_Å": {"Mo–F": 1.854}, "Hirshfeld_charge_e": -0.25, "Hirshfeld_spin": 0.08}], "angles_degrees": {"F–Mo–F": [96, 109], "F–Mo–O": [108, 123]}, "zero_point_energy_eV": 0.251, "harmonic_wavenumbers_cm⁻¹": "54 126 155 209 281 693 694 724 1118", "atoms_Å": "Mo 0.000 0.000 0.000; O -0.035 1.241 -1.078; F -0.845 0.085 1.645; F 1.768 -0.505 0.240; F -0.523 -1.546 -0.881"}}, {"species": "MoOF3⁺", "spin": "singlet", "starts_relaxed": {"by the learned potential": 26, "by DFT": 9}, "in_ωB97X-D3(BJ)": {"parts": [{"part": "Mo", "count": 1, "Hirshfeld_charge_e": 1.39}, {"part": "O", "count": 1, "distances_Å": {"Mo–O": 1.613}, "Hirshfeld_charge_e": -0.12}, {"part": "F", "count": 3, "distances_Å": {"Mo–F": 1.771}, "Hirshfeld_charge_e": -0.09}], "angles_degrees": {"F–Mo–F": [112], "F–Mo–O": [107]}, "zero_point_energy_eV": 0.307, "harmonic_wavenumbers_cm⁻¹": "194 197 236 311 314 812 843 844 1200", "atoms_Å": "Mo 0.000 0.000 0.000; O -0.448 1.310 -0.828; F -0.944 -0.002 1.498; F 1.736 0.164 0.309; F -0.367 -1.398 -1.023"}}, {"species": "MoOF3⁻", "spin": "triplet", "⟨S²⟩_in_ωB97M-V": 2.01, "spins_relaxed": ["singlet", "triplet"], "electronic_energies_of_other_low_spins_over_this_one_eV": {"singlet": {"ωB97M-V": 0.32, "PBE0-D3(BJ)": 0.3, "r²SCAN-D4": 0.25, "B2GP-PLYP-D3(BJ)": 0.31, "note": "This is a mixture of spins (⟨S²⟩ is 1.00 in ωB97M-V), so the pure singlet's gap may differ much. It's probably about twice as large."}}, "starts_relaxed": {"by the learned potential": 44, "by DFT": 19}, "in_ωB97X-D3(BJ)": {"parts": [{"part": "Mo", "count": 1, "Hirshfeld_charge_e": 0.64, "Hirshfeld_spin": 1.73}, {"part": "O", "count": 1, "distances_Å": {"Mo–O": 1.689}, "Hirshfeld_charge_e": -0.48, "Hirshfeld_spin": 0.03}, {"part": "F", "count": 3, "distances_Å": {"Mo–F": 1.959}, "Hirshfeld_charge_e": -0.4, "Hirshfeld_spin": 0.08}], "angles_degrees": {"F–Mo–F": [89, 127], "F–Mo–O": [112, 125]}, "zero_point_energy_eV": 0.224, "harmonic_wavenumbers_cm⁻¹": "79 180 203 217 259 512 577 579 1002", "atoms_Å": "Mo 0.000 0.000 0.000; O 0.100 1.173 -1.211; F -0.938 0.226 1.705; F 1.674 -0.185 0.984; F -1.247 -1.427 -0.462"}}], "notes_on_the_results": {"doubts": ["CCSD(T) is unsure, since its triples move it by 0.88 eV for e⁻ + MoOF3 → MoF3⁻ + O (and over 0.6 eV for the vertical ionisation energy and 3 more thresholds).", "The triplet of MoF3⁻ lies too close to its quintet to be sure of its spin."]}, "run_times": ["ωB97X-D3(BJ) relaxations of a neutral species, with its vibrations, and its single points in four functionals and with spin–orbit coupling, and its ions at that structure, its Hartree–Fock orbitals and its dipole in small fields, in PySCF, 5 runs (1 to 5 atoms): 14 to 793 s each on 4 vCPUs (AMD EPYC).", "CCSD(T) in a quadruple-zeta basis, in PySCF, 18 runs (4 to 5 atoms): 124 to 1,292 s each on 16 vCPUs (AMD EPYC, Intel Xeon).", "search over the ions' shapes, conformers and spins, with the learned potential OrbMol-v2, 3 runs (4 to 5 atoms): 26 to 28 s each on 4 vCPUs (AMD EPYC, Intel Xeon).", "ωB97X-D3(BJ) relaxations of a cation, with its vibrations, and its single points in four functionals and with spin–orbit coupling, in PySCF, 5 runs (1 to 5 atoms): 7 to 513 s each on 4 vCPUs (AMD EPYC).", "ωB97X-D3(BJ) relaxations of an anion, with its vibrations, and its single points in four functionals and with spin–orbit coupling, in PySCF, 5 runs (1 to 5 atoms): 10 to 1,390 s each on 4 vCPUs (AMD EPYC, Intel Xeon).", "CCSD(T) in a quadruple-zeta basis, in PySCF, 6 runs (1 atoms): 5 to 10 s each on 4 vCPUs (AMD EPYC)."]}